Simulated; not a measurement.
{"formula": "Ca8Zn2Al", "space_group": "Immm", "property": "plasma frequency and Fermi velocity", "method": {"name": "r²SCAN", "program": "The DFT code and BoltzTraP2 26.3.1", "known_error": "In our tests on 28 metals, its plasma frequencies missed the measured ones by 13% in the median and were mostly too high, most of all in the magnets Fe and FeSn, at 1.7 and 2.6 times the measured."}, "notes": ["BoltzTraP2 interpolated the bands from 766 irreducible k-points. The sums over the Fermi surface are at 300 K, without spin–orbit coupling. The plasma frequency is Drude's, unscreened. All electrons are taken to have one mean free path λ, which isn't calculated. Correlations that make electrons heavier are left out."], "values": {"plasma_frequency_eV": 2.87, "rms_fermi_velocity_1e5_m_per_s": 3.83, "resistivity_times_mean_free_path_1e-16_ohm_m2": 24.4, "lowest_plasma_frequency_eV": 1.72, "highest_plasma_frequency_eV": 3.54, "resistivity_times_mean_free_path_along_best_axis_1e-16_ohm_m2": 16.4, "resistivity_times_mean_free_path_along_worst_axis_1e-16_ohm_m2": 63.8}, "structure": {"cell": {"a": 5.124, "b": 8.663, "c": 15.651}, "sites": [["Ca", "4g", 0, 0.3089, 0], ["Ca", "4i", 0, 0, 0.1378], ["Ca", "8l", 0, 0.2193, 0.3373], ["Zn", "4j", 0.5, 0, 0.3135], ["Al", "2b", 0, 0.5, 0.5]], "relaxed_in": "r²SCAN", "starting_structure": "a calculated one from the Alexandria database"}, "ground_state": {"method": "r²SCAN", "program": "dft", "energy_above_hull_meV_per_atom": 91, "magnetic_order": "none"}, "notes_on_the_results": {"notes": ["The plasma frequency is 3.54 eV along c, 3.04 along a and 1.72 along b, with a root mean square of 2.87. On their own k-mesh, these sums have 0.68 states per eV and atom at the Fermi level.", "The resistivity times λ is 16.4 × 10⁻¹⁶ Ω m² along c, 21.7 along a and 63.8 along b, with a harmonic mean of 24.4."]}, "run_times": {"this_property": ["r²SCAN single point with band energies, 7 runs (11 atoms, 135 k-points): from 8 s (bands at 50 k-points) to 32 s (bands at 320 k-points) on 16 vCPUs, summing to 2.4 min.", "BoltzTraP2, band interpolation and Boltzmann transport, 4 runs (11 atoms, 8 bands): from 3 s (50 irreducible k-points) to 4 s (766 irreducible k-points) on 4 vCPUs (AMD EPYC), summing to 13 s.", "Together these used 38 vCPU-minutes."]}}